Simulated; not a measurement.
{"formula": "ZrW4Mo5", "space_group": "P4/mmm", "property": "Bader charges", "method": {"name": "r²SCAN, with Bader's analysis of the density", "program": "our DFT code", "known_error": "In our tests on over 100 crystals, our DFT code's and VASP's mean charges of an element differed by 0.01 e in the median, and by about 0.3 e at most, in perchlorates, where our DFT code's match a calculation with all the electrons."}, "notes": ["Sites are numbered by element in the order of the structure's list, and are given only where an element's atoms differ by 0.05 e or more.", "A Bader charge is not an oxidation state: in a salt it's usually smaller, and in an alloy it also counts how the atoms share the space.", "Our own script averages the atoms' charges, and gives any maximum of the density on a bond between two like atoms of a non-metal or metalloid to those atoms.", "Electrons between the atoms, as in an electride, count as an atom's unless the density has a maximum there.", "The values leave out spin–orbit coupling."], "values": {"mean_charges_e": {"Zr": 1.11, "W": -0.08, "Mo": -0.16}, "charges_of_unlike_sites_e": {"Mo1": 0.08, "Mo2": -0.51, "Mo3": 0.07}, "mean_basin_volumes_Å3": {"Zr": 14.2, "W": 16.7, "Mo": 16.3}}, "structure": {"cell": {"a": 3.176, "c": 16.137}, "sites": [["Zr", "1a", 0, 0, 0], ["W", "2g", 0, 0, 0.2053], ["W", "2g", 0, 0, 0.4019], ["Mo", "1d", 0.5, 0.5, 0.5], ["Mo", "2h", 0.5, 0.5, 0.112], ["Mo", "2h", 0.5, 0.5, 0.3056]], "relaxed_in": "r²SCAN", "starting_structure": "a calculated one from the Alexandria database"}, "ground_state": {"method": "r²SCAN", "program": "our DFT code", "energy_above_hull_meV_per_atom": 31, "magnetic_order": "none"}, "run_times": {"this_property": ["Our DFT code, r²SCAN single point with Bader charges (10 atoms, 512 k-points): 42 s on 4 vCPUs (AMD EPYC)."]}}